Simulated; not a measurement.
{"formula": "PbTi3O7", "space_group": "P2_1/m", "property": "dielectric response", "method": {"name": "r²SCAN perturbation theory, at 0 K", "program": "dft", "known_error": "In our tests of r²SCAN on salts of Pb or Bi, without spin–orbit coupling, the static permittivity was typically 17% from the measured one and up to 68% (12 crystals), and no electronic permittivity under 10 was compared with a measurement."}, "notes": ["The indices and the reflectance, at normal incidence, hold well below the gap and above the vibrations, and the polarisability is by Clausius and Mossotti's relation. A single permittivity is a mean over directions, and the single index and the reflectance follow from the mean electronic permittivity. The principal indices are listed lowest first, and the birefringence is their spread.", "Tensors have x along a and y in the plane of a and b, and a Born tensor is that of the atom at its site's listed position, with a row for each direction of the field. An element's sites are numbered in the structure's order.", "The listed frequencies are harmonic, at Γ and transverse, with each degenerate set given once. Stability away from Γ wasn't calculated.", "The remaining notes are on the crystal's structure and ground state.", "The gap in r²SCAN is typically 20 to 30% too narrow, by our tests."], "values": {"static_permittivity": 49.7, "electronic_permittivity": 5.94, "ionic_permittivity": 43.8, "refractive_index": 2.44, "principal_refractive_indices": [2.384, 2.456, 2.472], "birefringence": 0.088, "reflectance_below_the_gap": 0.175, "electronic_polarisability_Å3_per_formula_unit": 19.9, "static_permittivity_tensor": [[49.6, 0, -5.9], [0, 65.2, 0], [-5.9, 0, 34.3]], "electronic_permittivity_tensor": [[6.11, 0, -0.05], [0, 6.03, 0], [-0.05, 0, 5.69]], "born_charges_e": [{"site": "Pb", "mean": 3.52, "tensor": [[3.24, 0, -0.19], [0, 3.9, 0], [-0.53, 0, 3.42]]}, {"site": "Ti1", "mean": 5.75, "tensor": [[5.9, 0, 0.19], [0, 6.14, 0], [-0.01, 0, 5.23]]}, {"site": "Ti2", "mean": 6.19, "tensor": [[6.31, 0, 0.08], [0, 6.37, 0], [0.83, 0, 5.9]]}, {"site": "Ti3", "mean": 5.62, "tensor": [[6.15, 0, -0.41], [0, 5.21, 0], [-0.1, 0, 5.5]]}, {"site": "O1", "mean": -2.98, "tensor": [[-3.27, 0, -0.26], [0, -1.96, 0], [-0.16, 0, -3.7]]}, {"site": "O2", "mean": -2.92, "tensor": [[-2.02, 0, 0.05], [0, -4.37, 0], [0.11, 0, -2.37]]}, {"site": "O3", "mean": -3.13, "tensor": [[-1.59, 0, 0.79], [0, -5.31, 0], [0.51, 0, -2.47]]}, {"site": "O4", "mean": -3.05, "tensor": [[-3.55, 0, 1.13], [0, -1.13, 0], [0.84, 0, -4.47]]}, {"site": "O5", "mean": -3.05, "tensor": [[-1.42, 0, 0.5], [0, -5.19, 0], [0.51, 0, -2.55]]}, {"site": "O6", "mean": -3.08, "tensor": [[-4.31, 0, -0.56], [0, -2.34, 0], [-0.65, 0, -2.6]]}, {"site": "O7", "mean": -2.87, "tensor": [[-5.43, 0, -1.34], [0, -1.3, 0], [-1.35, 0, -1.88]]}], "infrared_active_frequencies_cm-1": [56, 73, 79, 107, 145, 158, 194, 202, 229, 257, 263, 268, 298, 303, 316, 322, 328, 387, 391, 392, 411, 428, 486, 493, 507, 555, 605, 642, 692, 824], "permittivity_that_each_adds": [6.6, 0.63, 4.81, 0.02, 3.05, 0.22, 6.19, 2.96, 4.36, 3.61, 0.61, 0.68, 0.37, 0.07, 3.5, 0.1, 0.38, 0.29, 0.04, 1.31, 2.11, 0.98, 0.05, 0.06, 0.21, 0.0, 0.07, 0.19, 0.17, 0.15], "other_optical_frequencies_cm-1": [53, 57, 95, 126, 130, 158, 177, 188, 199, 215, 227, 249, 250, 279, 294, 298, 314, 325, 327, 361, 384, 421, 424, 443, 463, 481, 502, 581, 603, 612, 670, 768, 818], "highest_polar_longitudinal_frequency_cm-1": 906}, "structure": {"cell": {"a": 6.607, "b": 3.805, "c": 10.757, "beta": 98.2}, "sites": [["Pb", "2e", 0.0042, 0.25, 0.1503], ["Ti", "2e", 0.2538, 0.25, 0.6553], ["Ti", "2e", 0.5517, 0.25, 0.8986], ["Ti", "2e", 0.6942, 0.25, 0.5653], ["O", "2e", 0.2504, 0.25, 0.8237], ["O", "2e", 0.3556, 0.25, 0.4787], ["O", "2e", 0.4741, 0.25, 0.0732], ["O", "2e", 0.566, 0.25, 0.7143], ["O", "2e", 0.7443, 0.25, 0.383], ["O", "2e", 0.8324, 0.25, 0.9443], ["O", "2e", 0.9553, 0.25, 0.629]], "relaxed_in": "r²SCAN", "starting_structure": "a calculated one from the Materials Project"}, "ground_state": {"method": "r²SCAN", "program": "dft", "energy_above_hull_meV_per_atom": 0, "magnetic_order": "none"}, "notes_on_the_results": {"notes": ["Of the 43.8 that the ions add to the mean permittivity, 6.60 comes from the vibration at 56 cm⁻¹ (kinetic energy 53% Pb, 24% Ti and 22% O), 6.19 from that at 194 cm⁻¹ (57% O and 43% Ti) and 4.81 from that at 79 cm⁻¹ (50% Pb, 26% O and 24% Ti). The polar vibrations' mean frequency, weighted by what each adds and taken over inverse squares, is 110 cm⁻¹.", "The lowest optical vibration's kinetic energy is 99% Pb, and the highest one's 90% O.", "The structure's symmetry forbids piezoelectricity."]}, "run_times": {"this_property": ["r²SCAN DFPT Γ-point phonons, permittivity and Born charges with their ground state (22 atoms, 60 k-points, 240-point k-mesh for the field's response in a reduced basis): 28 min on 16 vCPUs (AMD EPYC)."]}}